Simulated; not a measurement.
{"formula": "Ba6TeSe2S3", "space_group": "C2/m", "property": "surface energy and band edges", "of": {"face": "(7 1 -2)", "terminations": ["Ba2SeS (out of Ba6TeSe2S3), with Ba6TeSe2S3 at 2.31 Å beneath it as cut", "Ba4TeSeS2 (out of Ba6TeSe2S3), with Ba6TeSe2S3 at 2.31 Å beneath it as cut"]}, "method": {"name": "r²SCAN+rVV10 on a slab, with HSE06 for the band edges that are marked so", "program": "dft", "known_error": "In our tests on ten faces, ionisation energies were on average 0.4 eV off in HSE06 and 0.8 in r²SCAN, and up to 1.1 and 1.7 too low (MgO), and seven faces' affinities 0.3 and 0.4 eV off on average, and up to 0.9 and 1.2; the surface energy is untested."}, "notes": ["The band edges are the crystal's own, and leave out the face's states in the gap, which either side may hold.", "The cut isn't flat, but goes round some atoms.", "The cut breaks 6.6 Ba–S (3.18 to 3.27 Å), 3.8 Ba–Se (3.31 to 3.33 Å) and 2.7 Ba–Te (3.40 Å) bonds per nm², for the two new faces together.", "The slab's two sides differ, so its energy and stress are their means, and any pair of numbers is in the order of the terminations.", "The slab is bare and stoichiometric. A learned potential (PET-OMat) chose its cut and starting positions, from which r²SCAN+rVV10 relaxed it, with its middle held. A reconstruction may have been missed.", "The remaining notes are on the crystal's structure and ground state.", "The gap in r²SCAN+rVV10 is typically 20 to 30% too narrow, by our tests.", "With spin–orbit coupling a gap in r²SCAN+rVV10 is usually too narrow, so it needn't be nearer the real one than the gap without."], "structure": {"cell": {"a": 20.253, "b": 4.64, "c": 9.302, "beta": 103.38}, "sites": [["Ba", "4i", 0.1656, 0, 0.5872], ["Ba", "4i", 0.1725, 0, 0.0817], ["Ba", "4i", 0.4982, 0, 0.266], ["Te", "2a", 0, 0, 0], ["Se", "4i", 0.3328, 0, 0.6653], ["S", "2c", 0, 0, 0.5], ["S", "4i", 0.3337, 0, 0.1686]], "relaxed_in": "r²SCAN+rVV10", "starting_structure": "a calculated one from the Alexandria database", "slab": {"atoms": 96, "thickness_A": 18.6, "surface_cell": {"a": 13.14, "b": 13.93, "gamma": 90.0}}}, "values": {"mean_surface_energy_J_per_m2": 0.66, "ionisation_energy_eV": [4.36, 4.44], "electron_affinity_eV": [2.33, 2.4], "ionisation_energy_hse06_eV": [4.61, 4.69], "electron_affinity_hse06_eV": [2.09, 2.16], "filled_surface_states_above_valence_top_eV": 0.29, "mean_tensile_surface_stress_averaged_over_directions_N_per_m": 0.4, "outer_atoms_move_out_from_slab_middle_A": [{"Ba": -0.23, "Se": -0.15, "S": -0.24}, {"Ba": {"least": -0.22, "greatest": -0.08}, "S": -0.18, "Se": -0.14, "Te": 0.26}]}, "ground_state": {"method": "r²SCAN+rVV10", "program": "dft", "energy_above_hull_meV_per_atom": 21, "magnetic_order": "none"}, "notes_on_the_results": {"notes": ["The values leave out spin–orbit coupling, which takes the crystal's gap from 2.04 to 1.90 eV, and can move both band edges."]}, "run_times": {"this_property": ["The learned potential PET-OMat, first guess at the structure, which DFT may not use (12 atoms): 6 s on 4 vCPUs (Intel Xeon).", "The learned potential PET-OMat, screening and relaxations of candidate slabs, 3 runs (at most 128 atoms): from 29 s (1 face) to 5.6 min (17 faces) on 16 vCPUs (AMD EPYC), summing to 6.8 min.", "r²SCAN+rVV10 single point, 13 runs: from 10 s (12 atoms, 44 k-points) to 3.4 min (96 atoms, 4 k-points, cell with vacuum) on 16 vCPUs (Intel Xeon), summing to 13 min.", "r²SCAN+rVV10 single point, 4 runs: from 22 s (12 atoms, 45 k-points) to 53 s (24 atoms, 6 k-points, cell with vacuum) on 4 vCPUs (Intel Xeon), summing to 2.3 min.", "r²SCAN+rVV10 relaxation in a fixed cell, 8 runs (cell with vacuum): from 35 s (36 atoms, 8 k-points, 2 steps) to 3.2 min (96 atoms, 4 k-points, 5 steps) on 16 vCPUs (Intel Xeon), summing to 10 min.", "r²SCAN+rVV10 single point with band energies, 4 runs (cell with vacuum): from 68 s (36 atoms, 15 k-points, bands at 18 k-points) to 10 min (96 atoms, 4 k-points, bands at 14 k-points) on 16 vCPUs (Intel Xeon), summing to 16 min.", "r²SCAN+rVV10 single point with band energies, 2 runs (12 atoms, bands at 1 k-point): 14 s (30 k-points) and 16 s (25 k-points) on 4 vCPUs (Intel Xeon).", "HSE06 single point with band energies (12 atoms, 30 k-points, bands at 2 k-points): 21 s on 16 vCPUs (Intel Xeon).", "HSE06 single point, 4 runs (cell with vacuum): from 60 s (24 atoms, 6 k-points) to 2.0 min (48 atoms, 2 k-points) on 16 vCPUs (Intel Xeon), summing to 5.2 min.", "Together these used 14 vCPU-hours.", "These runs were for 4 cuts of its faces together."]}}